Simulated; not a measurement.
{"formula": "Sc2TiTaN4", "space_group": "P2/m", "property": "orbital make-up of the electronic states", "method": {"name": "r²SCAN, with Löwdin's projections of the states", "program": "our DFT code", "known_error": "In our tests on 61 crystals, our DFT code and VASP agreed within 0.05 eV on a centre and 1 point on a share nine times in ten, but another choice of orbitals often changes a share by 10 to 60% of itself, and typically moves a centre by 0.1 eV, or by 0.3 for an early metal's d and 0.7 for a metal's p."}, "notes": ["Our DFT code projects the states on free atoms' orbitals, made orthogonal by Löwdin's method, and our own script averages over energy, so counts and shares are approximate.", "A shell's centre is the mean energy of the middle 80% of its filled states, over all its element's atoms, and its marks are the means around their 10% and 90% points. Its count includes its share of the bonds, so a formally empty shell has one too.", "What a shell has below the lowest energy that is counted, as in the 2s bands of N, O and F, is left out, so its count can be short.", "Energies are from the Fermi level, and states are counted down to −12 eV. A shell may have gaps between its marks, so its centre is a mean and needn't be a level. Weight in a distant band can pull a mark far out, and the centre too.", "Densities of states are of both spins, and are converged to about 5%, except beside narrow peaks and in dips. Those at the Fermi level are averaged over about 0.1 eV, so beside a steep edge they take in its tail.", "The rest of the states lies in shells that aren't named, such as most elements' outer s, or in no orbital, as between the atoms. Most metals' empty p shells aren't projected on, so their neighbours' counts and shares take in part of that weight.", "The d shell of Sc is wide enough to take in part of the neighbours' states, so its weight in the filled states and at the Fermi level can be too high.", "These states are calculated without spin–orbit coupling, which would split Ta 5d."], "structure": {"cell": {"a": 5.355, "b": 3.095, "c": 5.409, "beta": 109.21}, "sites": [["Sc", "1a", 0, 0, 0], ["Sc", "1e", 0.5, 0.5, 0], ["Ti", "1f", 0, 0.5, 0.5], ["Ta", "1g", 0.5, 0, 0.5], ["N", "2m", 0.2461, 0, 0.7384], ["N", "2n", 0.2522, 0.5, 0.2591]], "relaxed_in": "r²SCAN", "starting_structure": "a calculated one from the Alexandria database"}, "values": {"filled_shells": {"Sc 3d": {"electrons_per_atom": 1.6, "centre_eV": -4.34, "lower_mark_eV": -6.8, "upper_mark_eV": -0.7}, "Ti 3d": {"electrons_per_atom": 2.4, "centre_eV": -3.74, "lower_mark_eV": -6.5, "upper_mark_eV": -0.3}, "Ta 5d": {"electrons_per_atom": 3.1, "centre_eV": -4.83, "lower_mark_eV": -7.2, "upper_mark_eV": -0.5}, "N 2p": {"electrons_per_atom": 4.2, "centre_eV": -5.26, "lower_mark_eV": -7.0, "upper_mark_eV": -3.6}}, "states_at_the_fermi_level_per_eV_per_atom": 0.34, "mean_states_per_eV_per_atom_in_ranges_from_the_fermi_level": {"−1.5 to 0 eV": 0.21, "−0.3 to 0 eV": 0.3, "0 to 0.3 eV": 0.36, "0 to 1.5 eV": 0.4}, "shares_at_the_fermi_level_percent": {"Ti 3d": 40, "Ta 5d": 25, "Sc 3d": 19, "N 2p": 15, "the rest": 3}, "states_at_the_fermi_level_per_eV_per_atom_of_its_element": {"Sc 3d": 0.26, "Ti 3d": 1.09, "Ta 5d": 0.68, "N 2p": 0.1}}, "ground_state": {"method": "r²SCAN", "program": "our DFT code", "energy_above_hull_meV_per_atom": 60, "magnetic_order": "none"}, "notes_on_the_results": {"notes": ["Within 1.5 eV of the Fermi level the density of states, per eV and atom and averaged over about 0.1 eV, is highest (0.55) at the upper end of that range. Within 1.5 eV of the Fermi level it is lowest (0.10) at the lower end of that range."]}, "run_times": {"this_property": ["Our DFT code, r²SCAN single point with density of states (8 atoms, 539 k-points, 3,549-point k-mesh for the density of states): 20 s on 16 vCPUs (AMD EPYC)."]}}